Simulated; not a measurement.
{"formula": "Cs3Pu2Cl8", "space_group": "P-1", "property": "effective masses", "method": {"name": "r²SCAN+rVV10 without spin–orbit coupling or phonons, as the bare bands' conductivity masses, averaged over each edge's carriers at 300 K", "program": "The DFT code and BoltzTraP2 26.3.1"}, "notes": ["A carrier's mass is the harmonic mean over directions.", "The distance to the next band is the least at one k-point, among the states within 0.1 eV of the edge.", "A density-of-states mass is that of one band with both spins which would hold as many carriers.", "The moments are held in their order, which a real crystal may have lost at 300 K. Another order, even of nearly the same energy, can halve or double a heavy mass.", "Values are capped at 50 mₑ. A heavier mass is only rough, and the interpolation's noise can make it far too light.", "In reality an actinide's 5f bands are much changed by spin–orbit coupling and by correlation, which are left out, so the figures for any edge that is made of them are only a rough guide.", "Coordinates of k are in the reciprocal axes of the conventional cell.", "The remaining notes are on the crystal's structure and ground state.", "A partly filled 5f shell has several states in r²SCAN, and a calculation can end in one that is up to 0.1 eV per atom above the lowest, with another gap and another ranking of the magnetic orders. In our tests, r²SCAN put plutonium's dihalides, Pu₂Cl₅ and Pu₂Br₅ 50 to 150 meV per atom below mixtures of the metal and the trihalide. That is doubtful, since a study of the phase diagram of Pu and PuCl₃ found no lower chloride (Los Alamos report LADC-5728).", "r²SCAN puts the filled 5f levels of plutonium too high and the empty ones too low, so the real gap may be much wider than r²SCAN's, as it was by 1.5 to 2 eV in our tests of three dioxides.", "r²SCAN+rVV10 can choose the wrong magnetic order, or give one to a crystal that really has none."], "caution": "Some of these results are doubtful; see the notes after them.", "values": {"electron_mass_mₑ": 12, "electron_masses_by_direction_mₑ": {"along a": 4.0, "at 5° from c": "over 50", "at 5° from the normal to the ac plane": "over 50"}, "electron_density_of_states_mass_mₑ": 7.1, "effective_density_of_conduction_states_at_300_K_per_cm3": 4.8e+20, "conduction_bottom_at": "zone-boundary point k = (0.5, 0, 0)", "distance_to_the_next_conduction_band_of_its_spin_eV": 0.17, "distance_to_the_conduction_bottom_of_the_other_spin_eV": 1.34, "hole_mass_mₑ": "over 50", "hole_masses_by_direction_mₑ": {"at 6° from a": "over 50", "at 25° from b": "over 50", "at 4° from the normal to the ab plane": "over 50"}, "hole_density_of_states_mass_mₑ": 14, "effective_density_of_valence_states_at_300_K_per_cm3": 1.3e+21, "valence_top_at": "zone-boundary point k = (0.5, −0.5, 0.5)", "distance_to_the_next_valence_band_of_its_spin_eV": 0.4, "distance_to_the_valence_top_of_the_other_spin_eV": "over 3"}, "structure": {"cell": {"a": 7.319, "b": 7.234, "c": 9.982, "alpha": 112.69, "beta": 90.79, "gamma": 108.92}, "sites": [["Cs", "1a", 0, 0, 0], ["Cs", "2i", 0.398, 0.7581, 0.1748], ["Pu", "2i", 0.2513, 0.4864, 0.6078], ["Cl", "2i", 0.0524, 0.7699, 0.6355], ["Cl", "2i", 0.0952, 0.3481, 0.8175], ["Cl", "2i", 0.4775, 0.2375, 0.4975], ["Cl", "2i", 0.5392, 0.7484, 0.8506]], "relaxed_in": "r²SCAN+rVV10", "starting_structure": "a calculated one from the Alexandria database"}, "ground_state": {"method": "r²SCAN+rVV10", "program": "dft", "energy_above_hull_meV_per_atom": 34, "magnetic_order": "ferromagnetic", "kind_of_order_is_decided_in_this_method": false}, "notes_on_the_results": {"notes": ["Electrons, whose edge lies at the zone-boundary point k = (0.5, 0, 0): 3.96 mₑ along a, 220 at 5° from c and 1200 at 5° from the normal to the ac plane, with a harmonic mean of 11.6. Their density-of-states mass, that of one band with both spins which would hold as many carriers as all their valleys do, is 7.12 mₑ. At the edge's own wavevector, the next band of its spin lies 0.29 eV higher. Among the states within 0.1 eV of the edge, that vertical distance falls to about 0.17 eV. The other spin's edge lies about 1.34 eV higher.", "The valence band comes within 0.02 eV of its top at the zone-boundary point k = (0.5, 0, 0) too.", "Holes, whose edge lies at the zone-boundary point k = (0.5, −0.5, 0.5): 74 mₑ at 6° from a, 330 at 25° from b and 2500 at 4° from the normal to the ab plane, with a harmonic mean of 180. Their band comes within 0.02 eV of that edge at the zone-boundary point k = (0.5, 0, 0), where the gap counts as direct. Their density-of-states mass, that of one band with both spins which would hold as many carriers as all their valleys do, is 13.6 mₑ. At the edge's own wavevector, the next band of its spin lies 0.44 eV lower. Among the states within 0.1 eV of the edge, that vertical distance falls to about 0.40 eV. The other spin's edge lies about 3.98 eV lower.", "HSE06 puts a band edge in another valley, so the masses may differ from these.", "The gap of these bands, 0.21 eV, is well under HSE06's, 0.56, so their edges may be other states than the real ones, or have other shapes.", "The remaining notes are on the crystal's structure and ground state.", "The crystal's relaxation moved far from the starting structure.", "The ground state's moments on plutonium are the spins alone, without the orbital moments that spin–orbit coupling brings. The real moments on plutonium, and their order, may be quite different, or they may vanish.", "The magnetic order is undecided, since the lowest states are too close to rank with confidence."], "on_the_method": {"known_error": "We have no test on magnets or on bands as narrow as its electrons' and holes', whose masses depend strongly on the functional, and whose real carriers often hop as small polarons."}}, "run_times": {"this_property": ["r²SCAN+rVV10 single point with band energies, 4 runs (13 atoms, 96 k-points, spin-polarised): from 3.9 min (bands at 62 k-points) to 14 min (bands at 154 k-points) on 16 vCPUs, summing to 39 min.", "BoltzTraP2, band interpolation and Boltzmann transport (13 atoms, 7 bands, 180 irreducible k-points): 4 s on 4 vCPUs (AMD EPYC).", "Together these used 10 vCPU-hours."]}}